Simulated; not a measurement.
{"formula": "ZrCoSi3", "space_group": "Cmmm", "property": "orbital make-up of the electronic states", "method": {"name": "r²SCAN, with Löwdin's projections of the states", "program": "our DFT code", "known_error": "In our tests on 61 crystals, our DFT code and VASP agreed within 0.05 eV on a centre and 1 point on a share nine times in ten, but another choice of orbitals often changes a share by 10 to 60% of itself, and typically moves a centre by 0.1 eV, or by 0.3 for an early metal's d and 0.7 for a metal's p."}, "notes": ["Our DFT code projects the states on free atoms' orbitals, made orthogonal by Löwdin's method, and our own script averages over energy, so counts and shares are approximate.", "A shell's centre is the mean energy of the middle 80% of its filled states, over all its element's atoms, and its marks are the means around their 10% and 90% points. Its count includes its share of the bonds, so a formally empty shell has one too.", "Energies are from the Fermi level, and states are counted down to −12 eV, or −17 for Zr 4d and Si 3p. A shell may have gaps between its marks, so its centre is a mean and needn't be a level. Weight in a distant band can pull a mark far out, and the centre too.", "Densities of states are of both spins, and are converged to about 5%, except beside narrow peaks and in dips. Those at the Fermi level are averaged over about 0.1 eV, so beside a steep edge they take in its tail.", "The rest of the states lies in shells that aren't named, such as most elements' outer s, or in no orbital, as between the atoms. Most metals' empty p shells aren't projected on, so their neighbours' counts and shares take in part of that weight.", "The remaining notes are on the crystal's structure and ground state.", "r²SCAN puts the magnetic metals Cr, Fe and Co too low in energy beside many of their compounds, so one that has been made can seem unstable, most of all where that element is among its competing phases."], "values": {"filled_shells": {"Zr 4d": {"electrons_per_atom": 3.2, "centre_eV": -2.75, "lower_mark_eV": -7.2, "upper_mark_eV": -0.6}, "Co 3d": {"electrons_per_atom": 8.1, "centre_eV": -2.27, "lower_mark_eV": -4.3, "upper_mark_eV": -0.8}, "Si 3p": {"electrons_per_atom": 2.8, "centre_eV": -4.22, "lower_mark_eV": -8.7, "upper_mark_eV": -1.4}}, "states_at_the_fermi_level_per_eV_per_atom": 0.3, "mean_states_per_eV_per_atom_in_ranges_from_the_fermi_level": {"−1.5 to 0 eV": 0.6, "−0.3 to 0 eV": 0.32, "0 to 0.3 eV": 0.29, "0 to 1.5 eV": 0.25}, "shares_at_the_fermi_level_percent": {"Co 3d": 33, "Zr 4d": 32, "Si 3p": 24, "the rest": 10}, "states_at_the_fermi_level_per_eV_per_atom_of_its_element": {"Zr 4d": 0.49, "Co 3d": 0.5, "Si 3p": 0.12}}, "structure": {"cell": {"a": 3.836, "b": 20.444, "c": 3.787}, "sites": [["Zr", "4i", 0, 0.1716, 0], ["Co", "4j", 0, 0.3876, 0.5], ["Si", "4i", 0, 0.4421, 0], ["Si", "4j", 0, 0.0581, 0.5], ["Si", "4j", 0, 0.2826, 0.5]], "relaxed_in": "r²SCAN", "starting_structure": "a calculated one, made by putting other elements into a structure from the Materials Project or the Crystallography Open Database and relaxing it with the learned potential PET-OMat"}, "ground_state": {"method": "r²SCAN", "program": "our DFT code", "energy_above_hull_meV_per_atom": 17, "magnetic_order": "none"}, "notes_on_the_results": {"notes": ["Within 1.5 eV of the Fermi level the density of states, per eV and atom and averaged over about 0.1 eV, is highest (0.82) at −1.15 eV. Within 1.5 eV of the Fermi level it is lowest (0.11) at +0.75 eV."]}, "run_times": {"this_property": ["Our DFT code, r²SCAN single point with density of states (10 atoms, 900 k-points, 17×17×17 k-mesh for the density of states): 37 s on 16 vCPUs (AMD EPYC)."]}}